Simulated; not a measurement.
{"formula": "AuOF", "space_group": "R-3", "property": "point defect", "of": {"defect": "O on F's site"}, "method": {"name": "r²SCAN supercell at one k-point, searched from several starting structures in PBEsol, relaxed in VASP, given its energies by single points in our DFT code, corrected for its size, and set against HSE06's band edges", "program": "VASP 6.6.1 for the supercells' structures, with our DFT code for their energies, our DFT code for the band edges and the permittivity, our DFT code for the search for higher spins, and pydefect 0.10.1 for the correction", "known_error": "This sort of defect wasn't checked systematically, but donors' levels deeper than 0.1 eV were 0.4 eV from measured ones on average, and anion vacancies' 0.6 eV; formation energies were 0.5 eV off for Schottky and Frenkel pairs, nearly all in halides, and a like calculation of neutral oxygen vacancies was 0.8 eV off. All those tests but the oxygen vacancies' had VASP's energies for the supercells, and not our DFT code's. For those energies the cells weren't relaxed again in our DFT code, which would usually change the energies only slightly."}, "notes": ["Charges from +1 to −1 were calculated, in a supercell of 72 atoms whose images lie 11.3 Å apart. There, at one mean-value k-point, away from Γ, VASP relaxed nine defect structures with PBEsol, and then, with r²SCAN, the best at each charge that the defect held. A relaxation stops, often at its first step in the second functional, once it is predicted to gain under 4 meV more in the first or 8 meV in the second, and that gain is counted. One that runs out of steps may have up to 50 meV left. The size correction (after Kumagai and Oba) uses a static permittivity of 4.9 to 5.1 by axis.", "The remaining notes are on the crystal's structure and ground state.", "In our tests on compounds of Rh, Ir, Pd, Pt or Au with oxygen or a halogen, the gap in r²SCAN was typically 30 to 50% narrower than HSE06's, which may itself be too wide."], "caution": "Some of these results are doubtful; see the notes after them.", "values": {"host_band_gap_eV": 3.23, "stable_charges": null, "transition_levels": null, "formation_energy_with_fermi_level_at_valence_band_top_eV": {"0": 1.66, "-1": 4.91}, "formation_energy_with_fermi_level_in_mid_gap_eV": 1.66, "growth_for_these_energies": {"chemical_potentials_from_elements_at_0_K_eV": {"O": -0.38, "F": -1.56}, "in_equilibrium_with": ["elemental Au", "solid Au₃F₈ from the Materials Project"]}, "unpaired_electrons": {"0": 1}}, "structure": {"cell": {"a": 13.35, "c": 6.239}, "sites": [["Au", "18f", 0.0537, 0.4658, 0.1795], ["O", "18f", 0.0054, 0.5837, 0.1201], ["F", "18f", 0.0725, 0.2136, 0.7899]], "relaxed_in": "r²SCAN", "starting_structure": "a guess, made by putting other elements into another crystal's structure, and relaxing or resizing it with learned potentials"}, "ground_state": {"method": "r²SCAN", "program": "our DFT code", "energy_above_hull_meV_per_atom": 0, "magnetic_order": "none"}, "notes_on_the_results": {"notes": ["Aligned by the mean electrostatic potential, HSE06's valence-band top lies 0.87 eV below r²SCAN's, and its conduction-band bottom 0.53 eV above r²SCAN's, whose gap is 1.83 eV with the supercell's settings. These values leave out spin–orbit coupling, which narrows the ground state's gap by 0.03 eV. Unless it is said below, a deep level stays put while those edges move, so its depth changes by that edge's shift.", "The formation energies and levels are from single points in our DFT code with r²SCAN, at the same k-point, on the structures that VASP relaxed: the perfect cell's and the defect's at charges of +1, 0 and −1. The elements' energies are our DFT code's too, as the chemical potentials are. The structures, the spins and the orbitals that decide which states count are VASP's. So are r²SCAN's own gap and band edges above.", "The defect came out neutral at every Fermi level, but that isn't settled, and it may well have a level in the gap. No negative state was found to be stable in the gap (though the crossing (0/−1) lies only 0.03 eV inside the conduction band). It isn't clear whether one of its orbitals shifts with a band edge from r²SCAN to HSE06, which leaves its donor level (between 2.44 and 3.23 eV below the conduction-band bottom) unsettled.", "At a charge of 0, with one unpaired electron and 87% of the atoms' spin on one O, it has 1 Au at 1.90 Å, where F had 1 Au at 1.92 Å.", "By these energies the crystal can't form from F₂ and O₂ at 1000 K and 1 bar (−1.09 eV for F and −1.10 eV for O), so the growth that needs the least of those gases is taken, whether or not it is the best.", "Where a closed shell's last filled and first empty orbitals lay close in energy and were at least partly localised, our DFT code relaxed it in r²SCAN both without spin and as a triplet. For the charge of −1, where they lay 0.17 eV apart, the triplet puts an electron into the conduction band, and so isn't counted as a state of the defect; its total energy is 0.06 eV lower than the closed shell's. With the true, wider gap the defect might hold such a triplet, so the spin at −1 is unsure in r²SCAN. No state with opposed spins and no net moment was sought.", "Not every starting structure settled in the search for a distortion that traps a hole at a charge of −1, so a lower state at a charge of 0 may have been missed.", "This method gives each carrier all of its band edge's move from r²SCAN to HSE06, or none of it, though a carrier may really take a part. Carriers in a wide orbital are given all of it, which raises the calculated state by 0.9 eV at a charge of +1, and may be too much. So the energy at a charge of +1 turns on that, and isn't settled. That leaves the list of stable charges unsettled.", "These numbers aren't settled, and are only for information. The only charge that came out stable is 0. With the Fermi level at the valence-band top, the formation energy came out at 1.74 eV at a charge of +1.", "In our runs such a defect very seldom keeps an odd electron at every Fermi level, so another stable charge and its level may well have been missed. Only the nearest neighbours are listed, so longer bonds may be left out. HSE06 often makes so wide a gap too narrow, by a few tenths of an eV or, in the widest, by over 2 eV, so levels may lie further from one edge or both than is given, and one just inside the true gap may be missed. The edges' error also passes into the formation energies of charged states, and of those with a shallow or localised carrier."]}, "run_times": {"this_property": ["Our DFT code, r²SCAN single point (18 atoms, 32 k-points): 9 s on 4 vCPUs (AMD EPYC).", "Our DFT code, HSE06 single point with band energies (18 atoms, 32 k-points, bands at 2 k-points): 71 s on 16 vCPUs (AMD EPYC).", "Our DFT code, r²SCAN single point with band energies (18 atoms, 80 k-points, bands at 4 k-points): 12 s on 4 vCPUs (AMD EPYC).", "Our DFT code, r²SCAN DFPT Γ-point phonons, permittivity and Born charges with their ground state (18 atoms, 54 k-points, further k-points of its own for the field's response): 44 s on 16 vCPUs (AMD EPYC).", "pydefect, finite-size charge corrections, 10 runs: 2 to 3 s each on 4 vCPUs (AMD EPYC), summing to 23 s.", "Our DFT code, r²SCAN relaxation of a supercell's atoms, to compare its spins, 2 runs (72 atoms, 1 k-point): 2.5 min (3 steps) and 11 min (spin-polarised, 5 steps) on 4 vCPUs (Intel Xeon).", "Our DFT code, r²SCAN single point, 4 runs (72 atoms, 1 k-point): from 35 s to 6.4 min (spin-polarised, charged cell) on 4 vCPUs (Intel Xeon), summing to 12 min.", "Its runs, timed or not, include those on the perfect crystal, and any on an element, but not those behind its hull of competing phases."]}}